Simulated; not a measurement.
{"formula": "Ni2B", "space_group": "Pnma", "property": "plasma frequency and Fermi velocity", "method": {"name": "r²SCAN", "program": "The DFT code and BoltzTraP2 26.3.1", "known_error": "In our tests on 28 metals, its plasma frequencies missed the measured ones by 13% in the median and were mostly too high, most of all in the magnets Fe and FeSn, at 1.7 and 2.6 times the measured."}, "notes": ["BoltzTraP2 interpolated the bands from 320 irreducible k-points. The sums over the Fermi surface are at 300 K, without spin–orbit coupling. The plasma frequency is Drude's, unscreened. All electrons are taken to have one mean free path λ, which isn't calculated. Correlations that make electrons heavier are left out."], "structure": {"cell": {"a": 5.203, "b": 3.205, "c": 6.234}, "sites": [["Ni", "4c", 0.0266, 0.25, 0.1685], ["Ni", "4c", 0.1476, 0.25, 0.5654], ["B", "4c", 0.2542, 0.25, 0.8774]], "relaxed_in": "r²SCAN", "starting_structure": "a calculated one from the Alexandria database"}, "values": {"plasma_frequency_eV": 3.76, "rms_fermi_velocity_1e5_m_per_s": 2.91, "resistivity_times_mean_free_path_1e-16_ohm_m2": 10.7, "lowest_plasma_frequency_eV": 3.28, "highest_plasma_frequency_eV": 4.14, "resistivity_times_mean_free_path_along_best_axis_1e-16_ohm_m2": 8.88, "resistivity_times_mean_free_path_along_worst_axis_1e-16_ohm_m2": 12.9}, "ground_state": {"method": "r²SCAN", "program": "dft", "energy_above_hull_meV_per_atom": 27, "magnetic_order": "none"}, "notes_on_the_results": {"notes": ["The plasma frequency is 4.14 eV along b, 3.81 along c and 3.28 along a, with a root mean square of 3.76. On their own k-mesh, these sums have 0.55 states per eV and atom at the Fermi level.", "The resistivity times λ is 8.88 × 10⁻¹⁶ Ω m² along b, 11.0 along c and 12.9 along a, with a harmonic mean of 10.7.", "The remaining notes are on the crystal's structure and ground state.", "The crystal lies 27 meV per atom above another structure of this formula, a measured one (COD 1511265) in space group I4/mcm."]}, "run_times": {"this_property": ["r²SCAN single point with band energies, 3 runs (12 atoms, 420 k-points): from 8 s (bands at 138 k-points) to 13 s (bands at 320 k-points) on 16 vCPUs (AMD EPYC), summing to 30 s.", "BoltzTraP2, band interpolation and Boltzmann transport, 2 runs (12 atoms, 6 bands): 4 s (138 irreducible k-points) and 5 s (320 irreducible k-points) on 4 vCPUs (Intel Xeon).", "Together these used 8.6 vCPU-minutes."]}}